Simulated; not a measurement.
{"formula": "NaSrBi", "space_group": "P-62m", "property": "refractive index and optical absorption", "method": {"name": "r²SCAN+rVV10 by independent particles, moved to HSE06's gap, without excitons, local fields, phonons or spin–orbit coupling", "program": "dft", "known_error": "In our test on PbTe, whose gap spin–orbit coupling nearly closes, this method falsely made it a solar cell of 28% efficiency."}, "notes": ["If p, d or f levels of Bi form a band edge, spin–orbit coupling mixes them, which can shrink the spread between polarisations.", "The onsets share the error of HSE06's gap. In our tests on 56 compounds of Tl, Pb or Bi, HSE06 without spin–orbit coupling missed the measured gap by 0.5 eV on average, and was usually too wide.", "The remaining notes are on the crystal's structure and ground state.", "The ground state's two gaps alone don't show whether spin–orbit coupling has inverted the bands.", "Without spin–orbit coupling, the gap in r²SCAN+rVV10 of a compound of Pb, Bi or Po can be far wider than the real one, as it is in PbTe and Bi₂Te₃.", "With spin–orbit coupling a gap in r²SCAN+rVV10 is usually too narrow, unless the bands are inverted, so it needn't be nearer the real one than the gap without."], "caution": "Some of these results are doubtful; see the notes after them.", "structure": {"cell": {"a": 8.338, "c": 4.93}, "sites": [["Na", "3f", 0.2409, 0, 0], ["Sr", "3g", 0.5816, 0, 0.5], ["Bi", "1b", 0, 0, 0.5], ["Bi", "2c", "1/3", "2/3", 0]], "relaxed_in": "r²SCAN+rVV10", "starting_structure": "a calculated one, made by putting other elements into a structure from the Materials Project or the Crystallography Open Database and relaxing it with the learned potential PET-OMat"}, "values": {"refractive_index_at_long_wavelengths": 3.16, "electronic_permittivity": 9.98, "refractive_index_at_589_nm": 4.16, "refractive_index_at_589_nm_by_polarisation": {"across c": 4.42, "along c": 3.65}, "birefringence_at_long_wavelengths": 0.006, "birefringence_at_589_nm": 0.77, "abbe_number": null, "onset_of_direct_absorption_at_1_per_μm_eV": 0.99, "onset_above_band_gap_eV": 0.2, "onset_of_direct_absorption_at_10_per_μm_eV": 1.94, "direct_absorption_at_589_nm_per_μm": 14, "efficiency_of_an_ideal_solar_cell_0.5_μm_thick_by_direct_absorption_percent": 22.5}, "ground_state": {"method": "r²SCAN+rVV10", "program": "dft", "energy_above_hull_meV_per_atom": 0, "magnetic_order": "none"}, "notes_on_the_results": {"notes": ["Spin–orbit coupling takes much of HSE06's gap, so this spectrum, which lacks it, may be far from the real one.", "Every transition is moved down by 0.03 eV, which makes the least direct gap 0.79 eV, as in HSE06. That is also its band gap.", "The transition across r²SCAN+rVV10's least direct gap, at Γ, is allowed: its Kane energy 2|p|²/m is 3.13 eV, as a mean over polarisations (0.00 across c and 9.4 along c).", "Some polarisation reaches 1 per μm at 0.86 eV, and at 1.03 eV all of them do, a spread of 0.17 eV. By axis, it is first reached at 1.03 eV across c and 0.86 eV along c.", "Up to 8 eV, the mean ε₂, smoothed by 0.1 eV, has a peak of 19 at 2.9 eV.", "Light of 589 nm lies above the direct gap, so the index there is the real part of a complex one, which we haven't tested and which can change fast with the wavelength. The mean index doesn't rise from 656 nm to 486, where it is 3.92 and 3.48, so it has no Abbe number.", "Sunlight (AM1.5G) offers 55.1 mA/cm² above the band gap of 0.79 eV, of which a film 500 nm thick on a mirror, with no reflection at its front, absorbs 48.5. With only the radiative loss of a perfect absorber with that gap, a film's efficiency would be 22.5%.", "Spin–orbit coupling, which is left out, narrows the least direct gap by 0.51 eV, and may move the onsets by as much. A solar cell's efficiency could be far from this one.", "Spin–orbit coupling may invert these bands, which would make this spectrum's edge false."]}, "run_times": {"this_property": ["HSE06 single point with band energies (9 atoms, 96 k-points, bands at 1 k-point): 32 s on 16 vCPUs (Intel Xeon).", "r²SCAN+rVV10 single point with independent-particle optics (9 atoms, 175 k-points, 118 bands, k·p interpolation between the k-points): 44 s on 4 vCPUs (AMD EPYC).", "r²SCAN+rVV10 single point with independent-particle optics (9 atoms, 175 k-points, 1 k-point for the optics, 31 empty bands): 22 s on 4 vCPUs (AMD EPYC).", "Together these used 13 vCPU-minutes."]}}